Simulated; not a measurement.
{"step": "CH3CH* + O* → CH2CH* + OH*", "face": "Mo(110)", "about": "Part of a network of reactions for the thermal atomic layer deposition of Mo on itself. The slab was cut from the crystal at rev-vdW-DF2's lattice (a = 3.149 Å), and is 6.7 Å thick, with its lowest 50% of atoms held. In rev-vdW-DF2's tests of this slab with Cl, CO and an adatom, a finer k-mesh than the energies' moved an energy of adsorption by up to 0.03 eV (1.5%), a wider cell (where the site was the same) by 0.02 eV (0.8%), and more held layers by 0.02 eV (0.9%), where the percentages are of those energies' mean size. ", "method": "Plane-wave PAW DFT in our DFT code. rev-vdW-DF2 made the structures and vibrations, from starts that learned potentials proposed, and r²SCAN+rVV10, optB88-vdW and RPBE are single points on those structures. optB88-vdW is close kin to rev-vdW-DF2, so their agreement shows little, and RPBE has no dispersion, so it binds large fragments too weakly. A star marks what is adsorbed. Each fragment is alone in its cell on a clean face, where a film that grows is crowded and rough. Energies are electronic, with no zero-point energy unless they say so. The slab is Mo64, with its lowest 32 atoms held, in a cell of 1.12 nm² by 22.5 Å, with a dipole correction. Its k-mesh is 2×2 shifted for structures and 3×3 for energies, which are extrapolated from a Gaussian smearing of 0.2 eV. Each energy had a search for lower electronic states. rev-vdW-DF2's also tested for a magnet, and the other methods have spin only where it found one. Wavenumbers are with the slab held still, so by the reduced mass the stretch of a bond to one of its atoms is too low, by up to about half where that atom is much the lighter. Reactants and products are each at their lowest found, and apart, from runs that aren't among those timed here. Atoms count as bonded within 1.22 times the sum of their covalent radii plus 0.1 Å, and hollows of different stacking aren't told apart.", "search": "The learned potential PET-MAD began 18 scans and 40 guesses with the bonds half made, and refined the lowest, which it also tried at 24 other places. Another learned potential climbed from 32 copies of the lowest tops. DFT tried 4 of the lowest paths, and a lower one may exist. Moves between sites and conformers are taken to be faster than the step. One calculator jumped between all these structures, which is the likely cause of any warning on its trajectory's energy.", "known_errors": ["Against 15 barriers of small molecules on Ru, Rh, Ir and NiAl, derived from measurements (three are those of functionals that match molecular beams, one of them RPBE), the mean absolute error was 0.41 eV (46% of the mean size) in rev-vdW-DF2, 0.50 (55%) in r²SCAN+rVV10, 0.35 (39%) in optB88-vdW and 0.16 (18%) in RPBE. On average rev-vdW-DF2 put the 7 from the gas 0.56 eV (77%) too low, the 5 splittings on the surface 0.29 eV (31%) too low and the 3 recombinations 0.28 eV (22%) too high. In rev-vdW-DF2, 29 differences between them of over 0.2 eV (0.87 on average) were 58% off, and 86% had the right sign. So rev-vdW-DF2 missed our pass mark (0.2 eV and 25%, with differences under 50% off and 85% right in sign). RPBE met it. Trends between faces are barely tested. No measured case had a halogen, a precursor or a large ligand, or was on Mo or a silicide.", "A random 162 steps were searched again on PET-MAD alone, about three times as hard and from another seed. In rev-vdW-DF2 its top was over 0.1 eV lower (about 14% of a typical barrier) in 24, and that much higher in 11. Only 10 of the lower ones were converged saddles that lead to the products, and those were at most 0.5 eV lower.", "As a test of the program alone, VASP made r²SCAN+rVV10 single points on the same structures for 1099 steps of smaller fragments without spin. Its barriers differed from our DFT code's by a mean 0.004 eV (0.6% of their mean size), and by at most 0.03."], "outcome": "The top is a saddle that was converged on DFT's forces, with a negative curvature along its mode. DFT relaxations from its two sides gave the structures before and after it. Those could stop at 0.05 eV/Å, so either may be a shelf and no true minimum.", "top_above_the_reactants_eV": {"rev-vdW-DF2": 1.3, "r²SCAN+rVV10": 1.36, "optB88-vdW": 1.36, "RPBE": 1.36, "range": "0.06 eV, 4% of their mean size (0.06 eV without RPBE)"}, "reaction_energy_eV": {"rev-vdW-DF2": 0.44, "r²SCAN+rVV10": 0.42, "optB88-vdW": 0.49, "RPBE": 0.55, "range": "0.13 eV, 27% of their mean size (0.07 eV without RPBE)", "signs": "agree"}, "rates": {"about": "By transition-state theory, at kT/h over the highest in free energy of the top and the two sides, with no tunnelling, diffusion or count of equivalent paths. Where two fragments meet, a constant is per site, and is to be multiplied by both coverages. The adsorbate's atoms vibrate harmonically on a rigid slab, with imaginary modes and those under 50 cm⁻¹ raised to that, which understates the entropy of what is loosely bound.", "°C": [200, 300, 400], "forward": {"rev-vdW-DF2_zero_point_change_to_the_top_eV": -0.1, "rev-vdW-DF2_prefactor_over_the_top_at_300_°C_per_s": "5.1e+12", "log10_rate_constant_per_s": {"rev-vdW-DF2": [-0.1, 2.2, 3.8], "r²SCAN+rVV10": [-0.7, 1.7, 3.3], "optB88-vdW": [-0.7, 1.6, 3.3], "RPBE": [-0.7, 1.7, 3.3], "range": [0.6, 0.6, 0.5], "range_without_RPBE": [0.6, 0.6, 0.5]}}, "backward": {"rev-vdW-DF2_zero_point_change_to_the_top_eV": -0.08, "rev-vdW-DF2_prefactor_over_the_top_at_300_°C_per_s": "4.8e+12", "log10_rate_constant_per_s": {"rev-vdW-DF2": [4.4, 5.9, 6.9], "r²SCAN+rVV10": [3.6, 5.1, 6.3], "optB88-vdW": [4.3, 5.8, 6.8], "RPBE": [5.0, 6.3, 7.3], "range": [1.4, 1.2, 1.0], "range_without_RPBE": [0.8, 0.8, 0.6]}}}, "in_rev-vdW-DF2": {"apart": {"CH3CH*": "C to 3 Mo; H to 1 Mo (×2); C to 1 Mo", "O*": "O to 3 Mo", "CH2CH*": "C to 3 Mo; C to 2 Mo; H to 1 Mo", "OH*": "O to 3 Mo"}, "along_the_path": {"before": {"eV_against_the_top_on_the_structures_mesh": -1.09, "parting_C3–H6_Å": 1.1, "forming_H6–O7_Å": 2.83, "bonded": "C to 3 Mo; H to 1 Mo; O to 3 Mo"}, "top": {"eV_against_the_top_on_the_structures_mesh": 0.0, "parting_C3–H6_Å": 1.52, "forming_H6–O7_Å": 1.22, "bonded": "C to 3 Mo; H to 1 Mo (×2); C to 1 Mo; O to 3 Mo"}, "after": {"eV_against_the_top_on_the_structures_mesh": -0.38, "parting_C3–H6_Å": 2.64, "forming_H6–O7_Å": 0.98, "bonded": "C to 3 Mo; H to 1 Mo; C to 1 Mo; O to 2 Mo"}}, "at_the_top": {"bonds_to_the_slab_Å": {"C1–Mo(s)": [2.17, 2.21, 2.21], "H2–Mo(s)": [1.98], "C3–Mo(s)": [2.33], "H6–Mo(s)": [1.99], "O7–Mo(s)": [2.07, 2.08, 2.3]}, "own_bonds_Å": {"C1–H2": 1.16, "C1–C3": 1.48, "C3–H4": 1.1, "C3–H5": 1.1, "H6–O7": 1.22}, "bader_charge_e": -1.64, "bader_charges_e": {"C1": -0.68, "H2": -0.03, "C3": -0.27, "H4": 0.03, "H5": 0.04, "H6": 0.39, "O7": -1.11}, "work_function_eV": {"clean": 4.84, "with_it": 4.53}, "d_band_centre_of_the_bonded_atoms_when_clean_eV": -0.21, "largest_move_of_a_slab_atom_Å": 0.16, "wavenumbers_cm-1": "1350i 152 239 273 341 371 402 496 534 598 623 934 989 1086 1114 1323 1393 1534 2311 2927 3007", "structure_Å": "C1 0.00 0.00 1.51; H2 -0.12 -1.07 1.95; C3 0.88 0.80 2.40; H4 1.44 0.20 3.14; H5 0.41 1.68 2.84; H6 2.16 1.47 1.94; O7 3.17 1.87 1.39; Mo(s) -1.29 0.95 0.05; Mo(s) -0.26 -1.64 0.06; Mo(s) 1.51 0.87 0.15; Mo(s) 4.33 0.83 0.04; Mo(s) 3.26 3.48 0.08"}}, "run_times": ["a search for a fragment's poses with the learned potential PET-MAD (70 atoms): 89 s on 16 vCPUs (AMD EPYC).", "a search for a step's saddles with the learned potential PET-MAD (71 atoms): 1,475 s on 16 vCPUs (AMD EPYC).", "rev-vdW-DF2 search for a saddle and its ends in our DFT code, with the learned potential PET-MAD choosing the steps, 2 runs (71 atoms): 487 to 1,072 s each on 16 vCPUs (AMD EPYC).", "rev-vdW-DF2 relaxation of a slab in our DFT code (64 atoms): 29 s on 16 vCPUs (AMD EPYC).", "rev-vdW-DF2 single point on a slab in our DFT code, with a search for lower electronic states, 3 runs (64 to 71 atoms): 19 to 363 s each on 16 vCPUs (AMD EPYC).", "r²SCAN+rVV10 single point on a slab in our DFT code, with a search for lower electronic states, 2 runs (64 to 71 atoms): 123 to 195 s each on 16 vCPUs (AMD EPYC).", "optB88-vdW single point on a slab in our DFT code, with a search for lower electronic states, 2 runs (64 to 71 atoms): 37 to 64 s each on 16 vCPUs (AMD EPYC).", "RPBE single point on a slab in our DFT code, with a search for lower electronic states, 2 runs (64 to 71 atoms): 32 to 48 s each on 16 vCPUs (AMD EPYC).", "searches for saddles and their ends with a learned potential, and not DFT (71 atoms): 15 s on one shared H100.", "rev-vdW-DF2 force constants of an adsorbate by finite differences in our DFT code, 2 runs (71 atoms): 235 to 478 s each on 16 vCPUs (AMD EPYC)."]}